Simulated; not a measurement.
{"formula": "Ti6MoBi2", "space_group": "P-62m", "property": "orbital make-up of the electronic states", "method": {"name": "r²SCAN, with Löwdin's projections of the states", "program": "our DFT code", "known_error": "In our tests on 61 crystals, our DFT code and VASP agreed within 0.05 eV on a centre and 1 point on a share nine times in ten, but another choice of orbitals often changes a share by 10 to 60% of itself, and typically moves a centre by 0.1 eV, or by 0.3 for an early metal's d and 0.7 for a metal's p."}, "notes": ["Our DFT code projects the states on free atoms' orbitals, made orthogonal by Löwdin's method, and our own script averages over energy, so counts and shares are approximate.", "A shell's centre is the mean energy of the middle 80% of its filled states, over all its element's atoms, and its marks are the means around their 10% and 90% points. Its count includes its share of the bonds, so a formally empty shell has one too.", "Energies are from the Fermi level, and states are counted down to −17 eV. A shell may have gaps between its marks, so its centre is a mean and needn't be a level. Weight in a distant band can pull a mark far out, and the centre too.", "Densities of states are of both spins, and are converged to about 5%, except beside narrow peaks and in dips. Those at the Fermi level are averaged over about 0.1 eV, so beside a steep edge they take in its tail.", "The rest of the states lies in shells that aren't named, such as most elements' outer s, or in no orbital, as between the atoms. Most metals' empty p shells aren't projected on, so their neighbours' counts and shares take in part of that weight.", "These states are calculated without spin–orbit coupling, which would split Bi 6p."], "caution": "The crystal's structure or ground state is in some doubt; see the notes after the results.", "values": {"filled_shells": {"Ti 3d": {"electrons_per_atom": 2.9, "centre_eV": -1.52, "lower_mark_eV": -3.6, "upper_mark_eV": -0.3}, "Mo 4d": {"electrons_per_atom": 5.5, "centre_eV": -2.35, "lower_mark_eV": -3.3, "upper_mark_eV": -1.3}, "Bi 6s": {"electrons_per_atom": 1.6, "centre_eV": -11.98, "lower_mark_eV": -12.7, "upper_mark_eV": -9.1}, "Bi 6p": {"electrons_per_atom": 3.8, "centre_eV": -3.76, "lower_mark_eV": -5.4, "upper_mark_eV": -1.6}}, "states_at_the_fermi_level_per_eV_per_atom": 0.75, "mean_states_per_eV_per_atom_in_ranges_from_the_fermi_level": {"−1.5 to 0 eV": 0.93, "−0.3 to 0 eV": 0.84, "0 to 0.3 eV": 0.94, "0 to 1.5 eV": 1.34}, "shares_at_the_fermi_level_percent": {"Ti 3d": 84, "Mo 4d": 5, "Bi 6p": 3, "the rest": 8}, "states_at_the_fermi_level_per_eV_per_atom_of_its_element": {"Ti 3d": 0.94, "Mo 4d": 0.37, "Bi 6s": 0.004, "Bi 6p": 0.086}}, "structure": {"cell": {"a": 7.522, "c": 3.513}, "sites": [["Ti", "3f", 0.3805, 0, 0], ["Ti", "3g", 0.7552, 0, 0.5], ["Mo", "1a", 0, 0, 0], ["Bi", "2d", "1/3", "2/3", 0.5]], "relaxed_in": "r²SCAN", "starting_structure": "a calculated one from the Alexandria database"}, "ground_state": {"method": "r²SCAN", "program": "our DFT code", "energy_above_hull_meV_per_atom": 109, "magnetic_order": "antiferromagnetic"}, "notes_on_the_results": {"notes": ["Within 1.5 eV of the Fermi level the density of states, per eV and atom and averaged over about 0.1 eV, is highest (2.19) at +1.25 eV. Within 1.5 eV of the Fermi level it is lowest (0.45) at the lower end of that range.", "The remaining notes are on the crystal's structure and ground state.", "Only some starts reach its moments, and DFT often gives such a metal moments that the real one lacks, so this one's may not be real."]}, "run_times": {"this_property": ["Our DFT code, r²SCAN single point with density of states (18 atoms, 180 k-points, 10×10×10 k-mesh for the density of states, spin-polarised): 2.6 min on 16 vCPUs (Intel Xeon)."]}}